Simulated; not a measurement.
{"series": "Wet etching by peracetic acid, as an oxidant, with 3 further water molecules: Si–H, with H or NH₂ on the centre", "what_changes": "the number of NH₂ groups on the centre", "about": "These values are gathered from the members' own records, and the series may have further members that aren't given here. A pair of members is compared in the methods that have both. The methods disagree on it if two put it in opposite orders, each by more than any stated margin, and it's otherwise too close to tell if one is within that margin. Signs are counted likewise. A percentage is null where the mean size is within the margin. Agreement between methods doesn't show that they're right.", "quantities": [{"quantity": "the free-energy barrier at 25 °C, in kJ/mol, as the largest rise from the separate reactants, their complex or an intermediate", "methods_and_checks": ["Each cluster is a free molecule, whose name gives the bond that breaks after a dash, or as atoms 1 and 2 of its SMILES, and one step's rate isn't a film's etch rate. The functionals' values are def2-TZVPD single points by PySCF 2.15.1, in SMD water unless another continuum is named, on B3LYP-D4's structures, which a learned potential proposed, and with B3LYP-D4's vibrations. Any CCSD(T) is Psi4 1.11's DLPNO, with MP2's correction to the basis limit and ωB97M-V's solvation. The separate reactants are the cluster alone, and the etchant with its waters, each at 1 mol/L but for water, which is pure. Every method's barrier is along the path whose top is the lowest found by ωB97M-V, though it may start from a minimum beside that path, and every method's highest free energy is on that same path, which needn't be the lowest by the other methods. These calculations missed their check against measurements. ωB97M-V's barriers are 13 kJ/mol (17%) off on average for molecules in water, and order 49 of 53 clearly different pairs rightly, but its differences are about as far off as the measured ones are large. Against films' etch rates it's 27 kJ/mol (30%) off for Si, Ge and their compounds, and 44 (54%) too low for metals' oxides. It orders only 24 of 35 clear pairs of films rightly, and wrongly makes nitride faster than silica in dilute HF, and Ge slower than Si in H₂O₂.", "In our oxidations by peroxides, ωB97M-V is on average 14 kJ/mol (about 12% of the barrier) above CCSD(T) at 100 highest saddles whose O–O is over 1.7 Å, by up to 49, but on average level with it at 292 shorter ones. So a barrier with a long O–O is probably too high, and its choice between two mechanisms with unlike O–O lengths is unreliable.", "The products' complex is the lowest oxidised form that was found, which may lie further steps beyond the last saddle."]}, {"quantity": "the path's highest free energy above the separate reactants at 25 °C, in kJ/mol", "methods_and_checks": ["Each cluster is a free molecule, whose name gives the bond that breaks after a dash, or as atoms 1 and 2 of its SMILES, and one step's rate isn't a film's etch rate. The functionals' values are def2-TZVPD single points by PySCF 2.15.1, in SMD water unless another continuum is named, on B3LYP-D4's structures, which a learned potential proposed, and with B3LYP-D4's vibrations. Any CCSD(T) is Psi4 1.11's DLPNO, with MP2's correction to the basis limit and ωB97M-V's solvation. The separate reactants are the cluster alone, and the etchant with its waters, each at 1 mol/L but for water, which is pure. Every method's barrier is along the path whose top is the lowest found by ωB97M-V, though it may start from a minimum beside that path, and every method's highest free energy is on that same path, which needn't be the lowest by the other methods. These calculations missed their check against measurements. ωB97M-V's barriers are 13 kJ/mol (17%) off on average for molecules in water, and order 49 of 53 clearly different pairs rightly, but its differences are about as far off as the measured ones are large. Against films' etch rates it's 27 kJ/mol (30%) off for Si, Ge and their compounds, and 44 (54%) too low for metals' oxides. It orders only 24 of 35 clear pairs of films rightly, and wrongly makes nitride faster than silica in dilute HF, and Ge slower than Si in H₂O₂.", "In our oxidations by peroxides, ωB97M-V is on average 14 kJ/mol (about 12% of the barrier) above CCSD(T) at 100 highest saddles whose O–O is over 1.7 Å, by up to 49, but on average level with it at 292 shorter ones. So a barrier with a long O–O is probably too high, and its choice between two mechanisms with unlike O–O lengths is unreliable.", "The products' complex is the lowest oxidised form that was found, which may lie further steps beyond the last saddle."], "members": [{"member": "SiH₃–H", "ωB97M-V": 136.9, "PBE0-D3(BJ)": 118.4, "r²SCAN-D4": 91.4, "LC-ωPBE-D3(BJ)": 151.7, "CCSD(T)": 135.6, "ωB97M-V in C-PCM": 146.5}, {"member": "SiH₂(NH₂)–H", "ωB97M-V": 45.0, "PBE0-D3(BJ)": 32.6, "r²SCAN-D4": 31.4, "LC-ωPBE-D3(BJ)": 60.4, "CCSD(T)": 41.7, "ωB97M-V in C-PCM": 51.1}, {"member": "SiH(NH₂)₂–H", "ωB97M-V": 37.4, "PBE0-D3(BJ)": 25.5, "r²SCAN-D4": 20.0, "LC-ωPBE-D3(BJ)": 52.8, "ωB97M-V in C-PCM": 42.8}, {"member": "Si(NH₂)₃–H", "ωB97M-V": 33.1, "PBE0-D3(BJ)": 22.8, "r²SCAN-D4": 17.2, "LC-ωPBE-D3(BJ)": 46.0, "ωB97M-V in C-PCM": 49.9}], "agreement": {"margin": 4.0, "all methods": {"on_each_member's_sign": {"agree": 4, "disagree": 0}, "on_each_pair's_order": {"agree": 4, "disagree": 1, "too_close_to_tell": 1}}, "PBE0-D3(BJ) against ωB97M-V": {"on_each_member's_sign": {"agree": 4, "disagree": 0}, "on_each_pair's_order": {"agree": 5, "disagree": 0, "too_close_to_tell": 1}, "mean_difference": -13.3, "mean_absolute_difference_as_percent_of_the_mean_size": 21.0, "mean_absolute_difference_in_changes_between_members_as_percent_of_their_mean_size": 7.9}, "r²SCAN-D4 against ωB97M-V": {"on_each_member's_sign": {"agree": 4, "disagree": 0}, "on_each_pair's_order": {"agree": 5, "disagree": 0, "too_close_to_tell": 1}, "mean_difference": -23.1, "mean_absolute_difference_as_percent_of_the_mean_size": 36.6, "mean_absolute_difference_in_changes_between_members_as_percent_of_their_mean_size": 30.5}, "LC-ωPBE-D3(BJ) against ωB97M-V": {"on_each_member's_sign": {"agree": 4, "disagree": 0}, "on_each_pair's_order": {"agree": 6, "disagree": 0}, "mean_difference": 14.6, "mean_absolute_difference_as_percent_of_the_mean_size": 23.2, "mean_absolute_difference_in_changes_between_members_as_percent_of_their_mean_size": 2.5}, "ωB97M-V in C-PCM against ωB97M-V": {"on_each_member's_sign": {"agree": 4, "disagree": 0}, "on_each_pair's_order": {"agree": 4, "disagree": 1, "too_close_to_tell": 1}, "mean_difference": 9.47, "mean_absolute_difference_as_percent_of_the_mean_size": 15.0, "mean_absolute_difference_in_changes_between_members_as_percent_of_their_mean_size": 11.8}, "CCSD(T) against ωB97M-V": {"on_each_member's_sign": {"agree": 2, "disagree": 0}, "on_each_pair's_order": {"agree": 1, "disagree": 0}, "mean_difference": -2.3, "mean_absolute_difference_as_percent_of_the_mean_size": 2.5, "mean_absolute_difference_in_changes_between_members_as_percent_of_their_mean_size": 2.2}}}, {"quantity": "the free energy of the whole reaction with the neutral reagent, between separate molecules with no explicit water at 25 °C, in kJ/mol", "methods_and_checks": ["Each cluster is a free molecule, whose name gives the bond that breaks after a dash, or as atoms 1 and 2 of its SMILES, and one step's rate isn't a film's etch rate. The functionals' values are def2-TZVPD single points by PySCF 2.15.1, in SMD water unless another continuum is named, on B3LYP-D4's structures, which a learned potential proposed, and with B3LYP-D4's vibrations. Any CCSD(T) is Psi4 1.11's DLPNO, with MP2's correction to the basis limit and ωB97M-V's solvation. The separate reactants are the cluster alone, and the etchant with its waters, each at 1 mol/L but for water, which is pure.", "Against eight measured equilibria, ωB97M-V's net reactions are 28 kJ/mol (109%) too favourable for the four in which HF replaces a borate's OH, and 6 (47%) off on average for the rest."], "members": [{"member": "SiH₃–H", "ωB97M-V": -416.0, "PBE0-D3(BJ)": -407.2, "r²SCAN-D4": -402.0, "LC-ωPBE-D3(BJ)": -417.4, "CCSD(T)": -425.6, "ωB97M-V in C-PCM": -411.5}, {"member": "SiH₂(NH₂)–H", "ωB97M-V": -442.9, "PBE0-D3(BJ)": -433.8, "r²SCAN-D4": -429.5, "LC-ωPBE-D3(BJ)": -444.0, "CCSD(T)": -451.5, "ωB97M-V in C-PCM": -437.9}, {"member": "SiH(NH₂)₂–H", "ωB97M-V": -449.7, "PBE0-D3(BJ)": -440.6, "r²SCAN-D4": -438.0, "LC-ωPBE-D3(BJ)": -451.3, "CCSD(T)": -458.7, "ωB97M-V in C-PCM": -444.6}, {"member": "Si(NH₂)₃–H", "ωB97M-V": -449.9, "PBE0-D3(BJ)": -440.7, "r²SCAN-D4": -437.4, "LC-ωPBE-D3(BJ)": -452.2, "CCSD(T)": -458.5, "ωB97M-V in C-PCM": -444.7}], "agreement": {"margin": 4.0, "all methods": {"on_each_member's_sign": {"agree": 4, "disagree": 0}, "on_each_pair's_order": {"agree": 5, "disagree": 0, "too_close_to_tell": 1}}, "PBE0-D3(BJ) against ωB97M-V": {"on_each_member's_sign": {"agree": 4, "disagree": 0}, "on_each_pair's_order": {"agree": 5, "disagree": 0, "too_close_to_tell": 1}, "mean_difference": 9.05, "mean_absolute_difference_as_percent_of_the_mean_size": 2.1, "mean_absolute_difference_in_changes_between_members_as_percent_of_their_mean_size": 1.1}, "r²SCAN-D4 against ωB97M-V": {"on_each_member's_sign": {"agree": 4, "disagree": 0}, "on_each_pair's_order": {"agree": 5, "disagree": 0, "too_close_to_tell": 1}, "mean_difference": 12.9, "mean_absolute_difference_as_percent_of_the_mean_size": 2.9, "mean_absolute_difference_in_changes_between_members_as_percent_of_their_mean_size": 7.2}, "LC-ωPBE-D3(BJ) against ωB97M-V": {"on_each_member's_sign": {"agree": 4, "disagree": 0}, "on_each_pair's_order": {"agree": 5, "disagree": 0, "too_close_to_tell": 1}, "mean_difference": -1.6, "mean_absolute_difference_as_percent_of_the_mean_size": 0.4, "mean_absolute_difference_in_changes_between_members_as_percent_of_their_mean_size": 3.5}, "CCSD(T) against ωB97M-V": {"on_each_member's_sign": {"agree": 4, "disagree": 0}, "on_each_pair's_order": {"agree": 5, "disagree": 0, "too_close_to_tell": 1}, "mean_difference": -8.95, "mean_absolute_difference_as_percent_of_the_mean_size": 2.0, "mean_absolute_difference_in_changes_between_members_as_percent_of_their_mean_size": 3.1}, "ωB97M-V in C-PCM against ωB97M-V": {"on_each_member's_sign": {"agree": 4, "disagree": 0}, "on_each_pair's_order": {"agree": 5, "disagree": 0, "too_close_to_tell": 1}, "mean_difference": 4.95, "mean_absolute_difference_as_percent_of_the_mean_size": 1.1, "mean_absolute_difference_in_changes_between_members_as_percent_of_their_mean_size": 2.0}}}]}